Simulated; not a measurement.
{"formula": "Np5Ge4", "space_group": "P6_3/mcm", "property": "relaxed structure and formation energy", "method": {"name": "r²SCAN", "program": "dft", "known_error": "On compounds of Pa to Cm in our tests, with or without rVV10, it missed over 50 measured formation enthalpies by 0.07 to 0.08 eV per atom and 147 volumes by 2.2% on average."}, "notes": ["A learned potential took the relaxation's first steps, and DFT finished it. No distortion of lower symmetry was looked for, except any that an order of spins or orbitals brings, so the crystal may be unstable against one.", "The values with spin–orbit coupling rest on a further run, with no atom moved and the spins started along c. All the others leave it out. With Pa to Cm we haven't tested the coupling's effect on the formation energy against measurement, and it can differ much between functionals and between programs.", "The hull is built from a list of measured and predicted phases of these elements, in the same method. Most of those were relaxed by a learned potential and then loosely by DFT, which in a few left the potential's cell as it was.", "In our tests the cohesive energies of Th to Cm missed by up to 1 eV per atom.", "The states at the Fermi level are averaged over about 0.1 eV.", "A label such as Np1 counts that element's sites, in the structure's order.", "The formation energy is relative to α-Np and diamond Ge.", "A real form can lie above another if it is made at high pressure or temperature. DFT can also misrank two forms, as r²SCAN puts rutile above anatase, and hcp Co above bcc.", "A partly filled 5f shell has several states in r²SCAN, and a calculation can end in one that is up to 0.1 eV per atom above the lowest, with another gap and another ranking of the magnetic orders. In our tests, r²SCAN's volumes for metals with moments on uranium, plutonium or americium ran from 6% too small to 15% too large.", "The moments on neptunium are the spins alone, without the orbital moment, which opposes the spin and is usually as large or larger. The real moments on neptunium, and their order, may be quite different, and in many such metals they vanish.", "Neptunium has no stable isotope, so this crystal is radioactive.", "DFT can miss strong correlation in the 5f bands of neptunium, so the real states at the Fermi level may be quite different.", "r²SCAN can give a metal moments that are too large, or that the real one lacks, and can choose the wrong order."], "caution": "Some of these results are doubtful; see the notes after them.", "structure": {"cell": {"a": 8.986, "c": 6.026}, "sites": [["Np", "4d", "1/3", "2/3", 0], ["Np", "6g", 0.2823, 0, 0.25], ["Ge", "2b", 0, 0, 0], ["Ge", "6g", 0.6245, 0, 0.25]], "relaxed_in": "r²SCAN", "before_relaxation": {"source": "a calculated one from the Materials Project", "left_out_as_compressed": true, "compared_with": "the relaxed cell, which is over 3% larger"}}, "values": {"formation_energy_eV_per_atom": -0.603, "energy_above_hull_meV_per_atom": 71, "cohesive_energy_eV_per_atom": 4.75, "band_gap_eV": 0.0, "states_at_fermi_level_per_eV_per_atom": 1.2, "unenhanced_sommerfeld_coefficient_mJ_per_K2_per_mol_of_atoms": 2.83, "density_g_per_cm3": 11.63, "volume_Å3_per_atom": 23.41, "magnetic_order": "ferromagnetic", "kind_of_order_is_decided_in_this_method": true, "net_moment_μB_per_formula_unit": 21.65, "formation_energy_with_spin_orbit_eV_per_atom": -0.563, "band_gap_with_spin_orbit_eV": 0.0, "states_at_fermi_level_with_spin_orbit_per_eV_per_atom": 0.99, "dimensions_of_bonding": 3, "is_polar": false, "nearest_neighbours_Å": {"Np–Ge": 2.95, "Np–Np": 3.01}, "neighbours": {"Np1": "8 Np (2 at 3.01 and 6 at 3.58 Å) and 6 Ge at 3.20 Å", "Np2": "7 Ge at 2.95 to 3.13 Å and 4 Np at 3.58 Å", "Ge1": "6 Np at 2.95 Å and 2 Ge at 3.01 Å", "Ge2": "9 Np at 3.04 to 3.20 Å"}, "lowest_mixture_of_other_formulas": [{"formula": "Np4Ge3", "space_group": "I-43d", "share_of_atoms": 0.778, "formation_energy_eV_per_atom": -0.663, "structure_is_by_analogy": true}, {"formula": "NpGe", "space_group": "Pnma", "share_of_atoms": 0.222, "formation_energy_eV_per_atom": -0.643, "structure_is_by_analogy": true}], "energy_above_that_mixture_meV_per_atom": 56}, "notes_on_the_results": {"notes": ["The crystal lies 71 meV per atom above another structure of this formula, one built by analogy with a form of Ce₅Ge₄, in space group Pnma. That structure has a formation energy of −0.673 eV per atom and 25.1 Å³ per atom, and is listed with 36 atoms in its primitive cell. On its own mesh of k-points, that structure's gap is zero in r²SCAN.", "The relaxed crystal is itself among the listed phases, one from the Materials Project, and the Materials Project or the COD lists a sample in its space group.", "Spin–orbit coupling's change in the states at the Fermi level is so large that it may come from a sharp peak in the density of states, and is then unreliable."]}, "run_times": {"relaxation_and_ground_state": ["The learned potential PET-OMat, first guess at the structure, which DFT may not use (18 atoms): 14 s on 4 vCPUs (AMD EPYC).", "r²SCAN single point, 11 runs (18 atoms, spin-polarised): from 95 s (36 k-points) to 37 min (175 k-points, light settings) on 4 vCPUs, summing to 3.0 h.", "r²SCAN single point, 3 runs (spin-polarised): from 51 s (36 atoms, 100 k-points, light settings) to 60 s (18 atoms, 252 k-points) on one H100 GPU, summing to 2.8 min.", "r²SCAN single point (18 atoms, 175 k-points, spin-polarised, light settings): 13 min on 32 vCPUs (Intel Xeon).", "r²SCAN single point (36 atoms, 126 k-points, spin-polarised, light settings): 4.6 min on 16 vCPUs (AMD EPYC).", "r²SCAN relaxation (18 atoms, 175 k-points, spin-polarised, 5 steps): 12 min on 4 vCPUs (Intel Xeon Platinum 8488C).", "r²SCAN relaxation, 2 runs (18 atoms, 150 k-points, spin-polarised): 77 s (5 steps) and 5.8 min (15 steps) on one H100 GPU.", "r²SCAN single point, with its SCF unconverged (18 atoms, 175 k-points, spin-polarised, light settings): 61 min on 4 vCPUs (Intel Xeon Platinum 8124M).", "r²SCAN single point with band energies (18 atoms, 288 k-points, bands at 78 k-points, spin-polarised): 3.6 min on 16 vCPUs (Intel Xeon 6975P-C).", "r²SCAN single point with density of states (18 atoms, 80 k-points, 640-point k-mesh for the density of states, spin-polarised): 66 s on 16 vCPUs (AMD EPYC).", "r²SCAN+SOC single point with density of states (18 atoms, 80 k-points, 640-point k-mesh for the density of states): 8.8 min on 16 vCPUs (AMD EPYC).", "Together these used 29 vCPU-hours and 9.9 min of an H100."]}}